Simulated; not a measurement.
{"formula": "Fr2HgCl4", "space_group": "I4/mmm", "property": "band gap under pressure", "method": {"name": "r²SCAN+rVV10, from cells of slightly less and more volume with the shape and atoms relaxed, at 0 K", "program": "dft", "known_error": "In our tests of r²SCAN on nine mostly stiff crystals without moments, the gap's dE/d ln V was on average 1.0 eV from the measured one and its dE/dP 7 meV per GPa, though a soft crystal's error per GPa can be many times that."}, "notes": ["The slopes leave out spin–orbit coupling, which can change them.", "The remaining notes are on the crystal's structure and ground state.", "Nearly all the compounds of Fr from which the hull is built are copies of like elements' compounds, so a missing competing phase is likelier than usual.", "The gap of a halide in r²SCAN+rVV10 is typically 25 to 35% too narrow, by our tests."], "caution": "Some of these results are doubtful; see the notes after them.", "structure": {"cell": {"a": 5.365, "c": 17.023}, "sites": [["Fr", "4e", 0, 0, 0.3596], ["Hg", "2a", 0, 0, 0], ["Cl", "4c", 0, 0.5, 0], ["Cl", "4e", 0, 0, 0.1533]], "relaxed_in": "r²SCAN+rVV10", "starting_structure": "a guess, made by putting other elements into another crystal's structure, with its cell estimated from like compounds, by learned potentials and a fit to DFT's volumes"}, "values": {"gap_slope_with_pressure_meV_per_GPa": -184, "gap_slope_with_log_volume_eV": 3.74, "least_direct_gap_slope_with_log_volume_eV": 0.41, "hydrostatic_bulk_modulus_GPa": 20.3}, "ground_state": {"method": "r²SCAN+rVV10", "program": "dft", "energy_above_hull_meV_per_atom": 0, "band_gap_eV": 1.86, "band_gap_with_spin_orbit_eV": 1.81, "magnetic_order": "none"}, "notes_on_the_results": {"notes": ["With 2% less and more volume (steps of 0.02 in ln V), and the shape and atoms relaxed, the pressure changes by +0.44 and −0.38 GPa, which is a bulk modulus of 20.3 GPa. Each 1% of volume changes a by 0.41% and c by 0.18%.", "The r²SCAN+rVV10 gap changes by −75 meV when squeezed and by +75 meV when stretched, so dE/d ln V is 3.74 eV and dE/dP is −184.0 meV per GPa.", "The least direct gap changes by −6 meV when squeezed and by +11 meV when stretched, so its dE/d ln V is 0.41 eV and its dE/dP is −20.0 meV per GPa. The two sides differ, so that slope is rough.", "A slope of under 1 eV in the volume is within the method's error, so even its sign is unsure."]}, "run_times": {"this_property": ["r²SCAN+rVV10 relaxation in a fixed cell, 5 runs (7 atoms, 147 k-points): from 8 s (1 step) to 30 s (4 steps) on 16 vCPUs, summing to 86 s.", "r²SCAN+rVV10 single point with band energies, 3 runs (7 atoms, 36 k-points, bands at 18 k-points): 8 s each on 4 vCPUs (AMD EPYC), summing to 24 s.", "Together these used 25 vCPU-minutes."]}}